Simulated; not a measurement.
{"formula": "Au2O(SeO3)2", "space_group": "Pba2", "property": "point defect", "of": {"defect": "O vacancy", "site": ["O", "2a", 0, 0, 0.6879]}, "method": {"name": "HSE06 supercell at one k-point, with the atoms held where r²SCAN+rVV10 left them after a search in PBEsol, and corrected for its size", "program": "VASP 6.6.1, with our DFT code for the band gap and the permittivities, and pydefect 0.10.1 for the correction", "known_error": "Seven anion vacancies' levels were 0.5 eV from measured ones on average."}, "notes": ["Charges from +2 to −2 were calculated, in a supercell of 88 atoms whose images lie 10.5 Å apart. There, at one mean-value k-point, away from Γ, VASP relaxed twelve defect structures with PBEsol, and then, with r²SCAN+rVV10, the best at each charge that the defect held. A relaxation stops, often at its first step in the second functional, once it is predicted to gain under 4 meV more in the first or 8 meV in the second, and that gain is counted. One that runs out of steps may have up to 50 meV left. The size correction (after Kumagai and Oba) uses a static permittivity of 4.3 to 9.6 by axis. Of three sites it is on the one that is lowest at a charge of +2, by 0.45 and 0.81 eV in PBEsol. Its other charges were started only there, and on another site its levels may differ. Of the four sites that O has, only three were calculated.", "The remaining notes are on the crystal's structure and ground state.", "In our tests on compounds of Rh, Ir, Pd, Pt or Au with oxygen or a halogen, the gap in r²SCAN+rVV10 was typically 30 to 50% narrower than HSE06's, which may itself be too wide."], "caution": "Some of these results are doubtful; see the notes after them.", "structure": {"cell": {"a": 6.911, "b": 11.419, "c": 3.977}, "sites": [["Au", "4c", 0.1927, 0.0645, 0], ["Se", "4c", 0.1059, 0.3271, 0.2644], ["O", "2a", 0, 0, 0.6879], ["O", "4c", 0.0324, 0.2107, 0.0148], ["O", "4c", 0.1223, 0.6247, 0.3614], ["O", "4c", 0.1587, 0.4173, 0.9298]], "relaxed_in": "r²SCAN+rVV10", "starting_structure": "a calculated one from the Materials Project"}, "values": {"host_band_gap_eV": 3.0, "stable_charges": [0, -1], "transition_levels": [{"charges": "0/-1", "above_valence_band_eV": 2.23, "below_conduction_band_eV": 0.77}]}, "ground_state": {"method": "r²SCAN+rVV10", "program": "our DFT code", "energy_above_hull_meV_per_atom": 5, "magnetic_order": "none"}, "notes_on_the_results": {"notes": ["VASP then ran HSE06 on three of the defect's structures and on the perfect cell, with the atoms held. Those are the states that were stable in r²SCAN or might become so, and the hybrid hasn't tested any other charge. The valence-band top is the perfect cell's highest level, moved by r²SCAN's step from its k-point to the true top, and the gap of 3.0 eV is HSE06's by our DFT code. These values leave out spin–orbit coupling, which widens the ground state's gap by 0.03 eV.", "As the Fermi level rises through the gap, the defect's charge goes from 0 to −1. (0/−1) lies 2.23 eV above the valence-band top and 0.77 eV below the conduction-band bottom. No positive state was found to be stable in the gap.", "Counting from the valence-band top, the study from r²SCAN+rVV10's energies, in the same gap, has (0/−1) at 2.29 eV.", "At a charge of 0, its 2 nearest Au (at first 1.96 Å away) move about 0.05 Å inwards. At a charge of −1, with one unpaired electron and 67% of the atoms' spin on two Au, its 2 nearest Au (at first 1.96 Å away) move about 0.2 Å inwards.", "HSE06 often makes so wide a gap too narrow, by a few tenths of an eV or, in the widest, by over 2 eV, so levels may lie further from one edge or both than is given, and one just inside the true gap may be missed."]}, "run_times": {"this_property": ["Our DFT code, r²SCAN single point, 2 runs (22 atoms): 20 s (30 k-points) and 49 s (120 k-points) on 4 vCPUs (AMD EPYC).", "Our DFT code, r²SCAN single point with band energies (22 atoms, 30 k-points, bands at 72 k-points): 19 s on 16 vCPUs (AMD EPYC).", "Our DFT code, r²SCAN single point with band energies, 3 runs (22 atoms): from 22 s (30 k-points, bands at 8 k-points) to 32 s (30 k-points, bands at 26 k-points) on 4 vCPUs (AMD EPYC), summing to 81 s.", "Our DFT code, HSE06 single point with band energies (22 atoms, 30 k-points, bands at 2 k-points): 1.9 min on 16 vCPUs (AMD EPYC).", "Our DFT code, r²SCAN DFPT Γ-point phonons, permittivity and Born charges with their ground state (22 atoms, 48 k-points, further k-points of its own for the field's response): 12 min on 4 vCPUs (Intel Xeon Platinum 8124M).", "pydefect, finite-size charge corrections, 14 runs: 2 to 4 s each on 4 vCPUs, summing to 37 s.", "Its runs, timed or not, include those on the perfect crystal, and the semilocal search for the defect's structures."]}}